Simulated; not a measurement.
{"formula": "YScIr2", "space_group": "Cmmm", "property": "relaxed structure and formation energy", "method": {"name": "r²SCAN", "program": "our DFT code", "known_error": "On alloys and other crystals with few anions or none in our tests, it missed measured formation enthalpies by 0.05 eV per atom and volumes by 1.5% on average. Its competing phases and elements may have used any of our builds. Put on one zero, their energies agreed within 0.13 meV per atom in nine of ten, but about one magnetic run in fifty ended in another state."}, "notes": ["The values with spin–orbit coupling rest on a further run, with no atom moved. All the others leave it out. In our tests on six compounds, our DFT code and VASP differed by 0.01 eV per atom on average in the coupling's effect on the formation energy.", "The hull is built from a list of measured and predicted phases of these elements, in the same method. Most of those were relaxed by a learned potential and then loosely by DFT, which in a few left the potential's cell as it was.", "In our tests the cohesive energies of 22 transition metals missed by 0.4 eV per atom on average, and a compound carries its elements' errors in proportion.", "The states at the Fermi level are averaged over about 0.1 eV.", "The formation energy is relative to hcp Y (ferromagnetic in r²SCAN, unlike the real metal; the moments lower that metal by about 40 meV per Y atom), hcp Sc (ferromagnetic in r²SCAN, unlike the real metal; the moments lower that metal by about 40 meV per Sc atom) and fcc Ir."], "structure": {"cell": {"a": 6.57, "b": 6.762, "c": 3.291}, "sites": [["Y", "2a", 0, 0, 0], ["Sc", "2b", 0.5, 0, 0], ["Ir", "4f", 0.25, 0.25, 0.5]], "relaxed_in": "r²SCAN", "before_relaxation": {"source": "a calculated one from the Alexandria database", "space_group": "Cmmm", "cell": {"a": 6.56, "b": 6.946, "c": 3.259}, "sites": [["Y", "2a", 0, 0, 0], ["Sc", "2b", 0.5, 0, 0], ["Ir", "4f", 0.25, 0.25, 0.5]]}}, "values": {"formation_energy_eV_per_atom": -0.93, "energy_above_hull_meV_per_atom": 62, "cohesive_energy_eV_per_atom": 6.53, "band_gap_eV": 0.0, "states_at_fermi_level_per_eV_per_atom": 0.31, "unenhanced_sommerfeld_coefficient_mJ_per_K2_per_mol_of_atoms": 0.74, "density_g_per_cm3": 11.77, "volume_Å3_per_atom": 18.28, "magnetic_order": "none", "formation_energy_with_spin_orbit_eV_per_atom": -0.907, "band_gap_with_spin_orbit_eV": 0.0, "states_at_fermi_level_with_spin_orbit_per_eV_per_atom": 0.29, "dimensions_of_bonding": 3, "is_polar": false, "nearest_neighbours_Å": {"Sc–Ir": 2.87, "Y–Ir": 2.87}, "neighbours": {"Y": "8 Ir at 2.87 Å, 4 Sc (2 at 3.29 and 2 at 3.38 Å) and 2 Y at 3.29 Å", "Sc": "8 Ir at 2.87 Å, 4 Y (2 at 3.29 and 2 at 3.38 Å) and 2 Sc at 3.29 Å", "Ir": "4 Y at 2.87 Å, 4 Sc at 2.87 Å and 6 Ir (4 at 3.29 and 2 at 3.38 Å)"}, "lowest_mixture_of_other_formulas": [{"formula": "ScIr", "space_group": "Pm-3m", "share_of_atoms": 0.5, "formation_energy_eV_per_atom": -1.122, "structure_is_from": "the Materials Project"}, {"formula": "Y4Ir3", "space_group": "R-3m", "share_of_atoms": 0.35, "formation_energy_eV_per_atom": -0.859, "structure_is_from": "Alexandria"}, {"formula": "YIr2", "space_group": "Fd-3m", "share_of_atoms": 0.15, "formation_energy_eV_per_atom": -0.872, "structure_is_from": "the Materials Project"}], "energy_above_that_mixture_meV_per_atom": 62}, "notes_on_the_results": {"notes": ["DFT reaches this structure both by itself and after a learned potential has taken the relaxation's first steps. No distortion of lower symmetry was looked for, except any that an order of spins or orbitals brings, so the crystal may be unstable against one.", "Another structure of this formula, one from Alexandria in space group P4/mmm, lies 34 meV per atom below the crystal. That structure has a formation energy of −0.964 eV per atom and 18.2 Å³ per atom, and is listed with 4 atoms in its primitive cell. On its own mesh of k-points, that structure's gap is zero in r²SCAN.", "No lower state came from starting with parallel spins. The first, coarse run had moments, which died in the relaxation."]}, "run_times": {"relaxation_and_ground_state": ["The learned potential PET-MAD, first guess at the structure, which DFT may not use (4 atoms): 10 s on 4 vCPUs (AMD EPYC).", "Our DFT code, r²SCAN single point, 5 runs (4 atoms): from 8 s (448 k-points, light settings) to 16 s (448 k-points, spin-polarised, light settings) on 4 vCPUs (Intel Xeon), summing to 53 s.", "Our DFT code, r²SCAN relaxation, 3 runs (4 atoms): from 13 s (512 k-points, spin-polarised, 6 steps) to 23 s (2,940 k-points, 7 steps) on 16 vCPUs (Intel Xeon), summing to 50 s.", "Our DFT code, r²SCAN relaxation (4 atoms, 200 k-points, 4 steps): 9 s on 4 vCPUs (Intel Xeon).", "Our DFT code, r²SCAN single point with band energies (4 atoms, 600 k-points, bands at 443 k-points): 17 s on 4 vCPUs (Intel Xeon).", "Our DFT code, r²SCAN single point with density of states (4 atoms, 2,000 k-points): 43 s on 4 vCPUs (Intel Xeon).", "Our DFT code, r²SCAN+SOC single point with density of states (4 atoms, 2,000 k-points): 21 s on 16 vCPUs (Intel Xeon).", "Together these used 28 vCPU-minutes."]}}